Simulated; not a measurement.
{"formula": "NaSmP2S6", "space_group": "P2_1/c", "property": "relaxed structure and ground state", "method": {"name": "BLYP", "program": "our DFT code", "in_general": "The crystal is relaxed with density functional theory in our DFT code, a plane-wave PAW code, using BLYP, a GGA functional, with spin. DFT starts from a learned potential's guess (PET-MAD or PET-OMat) where that lies near the starting structure, and from the starting structure too where the guess goes far. A few collinear magnetic orders are tried wherever a moment survives, and the relaxation keeps the starting symmetry unless such an order lowers it. All this is at 0 K, for perfectly ordered crystals, without zero-point energy, spin–orbit coupling, a Hubbard U or long-range dispersion forces.", "caveats": ["Sm's empty 4f level may really lie below the conduction band, and narrow the gap.", "Holding 4f in the core can leave false steps in formation energy against La and Lu, which keep it in the valence. We haven't measured them in BLYP. A frozen 4f shell overstates the lanthanides' contraction. In our r²SCAN tests against measured cells, insulators' volumes were typically 2% too large with Pr or Nd and 1 to 2% too small with Dy to Tm, against 0.5% too large with Y, La or Lu.", "Our PAW files hold the 4f electrons of Sm in the core, as those of a trivalent ion, so its 4f moments and levels are left out unless a method treats that shell by name."]}, "notes": ["Sm is calculated as trivalent, with its 4f electrons held in the core, so their moment and levels are left out. Its PAW file is pslibrary's, regenerated by Quantum ESPRESSO 7.5's atomic code with an added f projector that was set by agreement with VASP.", "Holding 4f in the core can leave false steps in formation energy against La and Lu, which keep it in the valence. We haven't measured them in BLYP. A frozen 4f shell overstates the lanthanides' contraction. In our r²SCAN tests against measured cells, insulators' volumes were typically 2% too large with Pr or Nd and 1 to 2% too small with Dy to Tm, against 0.5% too large with Y, La or Lu. Sm's empty 4f level may really lie below the conduction band, and narrow the gap."], "values": {"volume_Å3_per_atom": 25.0, "density_g_per_cm3": 2.84, "formation_energy_eV_per_atom": -0.92, "band_gap_eV": 2.51, "least_direct_gap_eV": 2.54, "magnetic_order_without_4f_moments": "none"}, "structure": {"cell": {"a": 12.436, "b": 7.504, "c": 11.415, "beta": 110.18}, "sites": [["Na", "4e", 0.1419, 0.11, 0.3773], ["Sm", "4e", 0.3641, 0.6162, 0.5988], ["P", "4e", 0.1964, 0.6131, 0.2408], ["P", "4e", 0.3252, 0.1056, 0.7452], ["S", "4e", 0.0808, 0.5045, 0.3066], ["S", "4e", 0.144, 0.7083, 0.0617], ["S", "4e", 0.2319, 0.1945, 0.1335], ["S", "4e", 0.3048, 0.6974, 0.8539], ["S", "4e", 0.4049, 0.1827, 0.9296], ["S", "4e", 0.4479, 0.5139, 0.1833]], "relaxed_in": "BLYP", "starting_structure": "a measured one from the Crystallography Open Database", "before_relaxation": {"space_group": "P2_1/c", "cell": {"a": 11.579, "b": 7.299, "c": 11.072, "beta": 111.3}, "sites": [["Na", "4e", 0.1397, 0.109, 0.3791], ["Sm", "4e", 0.3461, 0.6099, 0.5906], ["P", "4e", 0.1927, 0.6145, 0.2493], ["P", "4e", 0.3232, 0.1036, 0.7495], ["S", "4e", 0.0879, 0.5068, 0.3385], ["S", "4e", 0.1191, 0.7004, 0.0651], ["S", "4e", 0.216, 0.2029, 0.1333], ["S", "4e", 0.307, 0.6853, 0.8547], ["S", "4e", 0.407, 0.1877, 0.9356], ["S", "4e", 0.4491, 0.5197, 0.1857]]}}, "measured": ["Measured at an unlisted temperature: a = 11.579 Å, b = 7.299 Å, c = 11.072 Å and β = 111.30° (Goh et al., Journal of Solid State Chemistry 160, 195, 2001; COD 1526110). The relaxed volume is 14.7% larger. In the measured cell, the relaxed fractional coordinates put the farthest atom 0.33 Å from its measured place."], "notes_on_the_results": {"notes": ["Relaxed NaSmP₂S₆: space group P2_1/c, 40 atoms in the primitive cell, 25.00 Å³ per atom, 2.84 g/cm³", "Neighbours: Na has 7 S at 2.95 to 3.48 Å [1 more S at 3.92 Å]. Sm has 8 S at 2.93 to 3.30 Å. P1 has 3 S (1 at 2.01, 1 at 2.05 and 1 at 2.08 Å) and 1 P at 2.28 Å. P2 has 3 S (1 at 2.05, 1 at 2.08 and 1 at 2.09 Å) and 1 P at 2.28 Å. S1 has 1 P at 2.01 Å and 2 Na at 2.95 and 3.09 Å. S2 has 1 P at 2.05 Å, 1 Sm at 2.93 Å and 1 Na at 3.18 Å. S3 has 1 P at 2.05 Å, 1 Sm at 2.96 Å and 2 Na at 3.11 and 3.40 Å. S4 and S5 have 1 P at 2.08 Å, 2 Sm at 2.98 to 3.30 Å and 1 Na at 3.14 to 3.48 Å. S6 has 1 P at 2.09 Å and 2 Sm at 2.93 and 3.00 Å. The shortest Sm–P distance is 3.66 Å and Na–P 3.79 Å.", "Formation energy: −0.920 eV per atom, from bcc Na (space group Im-3m), rhombohedral Sm (space group R-3m), black P (space group Cmce; measured enthalpies usually start from red P or else from white P, which lies higher) and orthorhombic S₈ (space group Fddd).", "Magnetism: no moments survive from a start with parallel spins. Sm's 4f moment is left out, since its 4f electrons are held in the core.", "Band gap (BLYP): 2.51 eV, indirect, from the zone-boundary point k = (0.5, 0, 0) to a point near k = (0.5, 0.26, 0). At their nearest, the two edges' k-points lie 0.21 Å⁻¹ apart. The least direct gap is 2.54 eV, at a point near k = (0.49, 0.12, −0.02). Here k is in the reciprocal axes of the conventional cell."]}, "run_times": {"this_calculation": ["The learned potential PET-OMat, first guess at the structure, which DFT may not use (40 atoms): 16 s on 4 vCPUs (AMD EPYC).", "Our DFT code, BLYP single point, 2 runs (40 atoms): 17 s (12 k-points, spin-polarised) and 24 s (50 k-points) on 16 vCPUs (Intel Xeon).", "Our DFT code, BLYP relaxation, 2 runs (40 atoms, 12 k-points): 28 s (2 steps) and 1.8 min (16 steps) on 16 vCPUs (Intel Xeon).", "Our DFT code, BLYP single point with band energies, 3 runs (40 atoms, 12 k-points): from 49 s (bands at 37 k-points) to 2.2 min (bands at 58 k-points) on 16 vCPUs (Intel Xeon), summing to 4.1 min.", "Together these used 1.9 vCPU-hours."]}}